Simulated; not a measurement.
{"formula": "AuAlBi", "space_group": "P4/nmm", "property": "orbital make-up of the electronic states", "method": {"name": "r²SCAN, with Löwdin's projections of the states", "program": "our DFT code", "known_error": "In our tests on 61 crystals, our DFT code and VASP agreed within 0.05 eV on a centre and 1 point on a share nine times in ten, but another choice of orbitals often changes a share by 10 to 60% of itself, and typically moves a centre by 0.1 eV, or by 0.3 for an early metal's d and 0.7 for a metal's p."}, "notes": ["Our DFT code projects the states on free atoms' orbitals, made orthogonal by Löwdin's method, and our own script averages over energy, so counts and shares are approximate.", "A shell's centre is the mean energy of the middle 80% of its filled states, over all its element's atoms, and its marks are the means around their 10% and 90% points. Its count includes its share of the bonds, so a formally empty shell has one too.", "Energies are from the Fermi level, and states are counted down to −12 eV, or −17 for Al 3p, Bi 6s and Bi 6p. A shell may have gaps between its marks, so its centre is a mean and needn't be a level. Weight in a distant band can pull a mark far out, and the centre too.", "Densities of states are of both spins, and are converged to about 5%, except beside narrow peaks and in dips. Those at the Fermi level are averaged over about 0.1 eV, so beside a steep edge they take in its tail.", "The rest of the states lies in shells that aren't named, such as most elements' outer s, or in no orbital, as between the atoms. Most metals' empty p shells aren't projected on, so their neighbours' counts and shares take in part of that weight.", "These states are calculated without spin–orbit coupling, which would split Au 5d and Bi 6p."], "values": {"filled_shells": {"Au 5d": {"electrons_per_atom": 9.6, "centre_eV": -5.74, "lower_mark_eV": -6.7, "upper_mark_eV": -4.6}, "Al 3p": {"electrons_per_atom": 2.1, "centre_eV": -4.64, "lower_mark_eV": null, "upper_mark_eV": -0.8}, "Bi 6s": {"electrons_per_atom": 1.9, "centre_eV": -10.85, "lower_mark_eV": -12.7, "upper_mark_eV": -4.7}, "Bi 6p": {"electrons_per_atom": 3.2, "centre_eV": -3.05, "lower_mark_eV": -7.1, "upper_mark_eV": -0.6}}, "states_at_the_fermi_level_per_eV_per_atom": 0.35, "mean_states_per_eV_per_atom_in_ranges_from_the_fermi_level": {"−1.5 to 0 eV": 0.37, "−0.3 to 0 eV": 0.37, "0 to 0.3 eV": 0.31, "0 to 1.5 eV": 0.39}, "shares_at_the_fermi_level_percent": {"Bi 6p": 39, "Al 3p": 23, "Au 5d": 9, "Bi 6s": 2, "the rest": 26}, "states_at_the_fermi_level_per_eV_per_atom_of_its_element": {"Au 5d": 0.096, "Al 3p": 0.24, "Bi 6s": 0.022, "Bi 6p": 0.41}}, "structure": {"origin_choice": 2, "cell": {"a": 4.239, "c": 7.341}, "sites": [["Au", "2c", 0.25, 0.25, 0.2034], ["Al", "2a", 0.75, 0.25, 0], ["Bi", "2c", 0.25, 0.25, 0.6174]], "relaxed_in": "r²SCAN", "starting_structure": "a calculated one from the Alexandria database"}, "ground_state": {"method": "r²SCAN", "program": "our DFT code", "energy_above_hull_meV_per_atom": 126, "magnetic_order": "none"}, "notes_on_the_results": {"notes": ["Part of Al 3p lies far down, among the s bands, which pull its lower mark down to −9.3 eV, so that isn't given as a value.", "Within 1.5 eV of the Fermi level the density of states, per eV and atom and averaged over about 0.1 eV, is highest (0.48) at +0.95 eV. Within 1.5 eV of the Fermi level it is lowest (0.31) at +0.15 eV."]}, "run_times": {"this_property": ["Our DFT code, r²SCAN single point with density of states (6 atoms, 405 k-points, 2,304-point k-mesh for the density of states): 16 s on 4 vCPUs (AMD EPYC)."]}}